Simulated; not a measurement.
{"fragment": "Al(CH3)3", "formula": "AlC3H9", "covered_by": "Me-amd*, 4 in the cell, or 2.5 a nm²", "abbreviations": {"Me-amd": "N,N'-dimethylacetamidinate, C4H9N2"}, "face": "RuAl(100)", "about": "Part of a network of reactions for the thermal atomic layer deposition of RuAl on itself. The slab was cut from the crystal at rev-vdW-DF2's lattice (a = 2.993 Å), and is 8.8 Å thick, with its lowest 57% of atoms held and Al outermost. In rev-vdW-DF2 it had the lowest surface energy of 8 endings of 5 low-index faces that aren't polar, each in its smallest cell, at chemical potentials midway between those of the film's equilibria with its two neighbouring solids. In rev-vdW-DF2's tests of this slab with Cl, CO and an adatom, a finer k-mesh than the energies' moved an energy of adsorption by up to 0.02 eV (0.9%), a wider cell (where the site was the same) by 0.02 eV (0.9%), and more held layers by 0.02 eV (1.2%), where the percentages are of those energies' mean size.", "method": "Plane-wave PAW DFT in our DFT code. rev-vdW-DF2 made the structures and vibrations, from starts that learned potentials proposed, and r²SCAN+rVV10, optB88-vdW and RPBE are single points on those structures. optB88-vdW is close kin to rev-vdW-DF2, so their agreement shows little. RPBE has no dispersion, so it binds large fragments too weakly, to the slab and to each other. A star marks what is adsorbed. Energies are electronic, with no zero-point energy unless they say so. PET-MAD ran with D3 dispersion. The slab is Al72Ru54, with its lowest 72 atoms held, in a cell of 1.61 nm² by 30 Å, with a dipole correction. Its k-mesh is 2×2 shifted for structures and 3×3 for energies, which are extrapolated from a Gaussian smearing of 0.2 eV. Each energy had a search for lower electronic states. rev-vdW-DF2's also tested for a magnet, and the other methods have spin only where it found one. In a bond or a structure the slab's atoms are marked (s) and the layer's (l), and z is from the slab's highest atom under the layer alone. Atoms count as bonded within 1.22 times the sum of their covalent radii plus 0.1 Å, and hollows of different stacking aren't told apart. Wavenumbers are with the slab held still, so by the reduced mass the stretch of a bond to one of its atoms is too low, by up to about half where that atom is much the lighter. The layer is held still too, so the stretch of a heavy atom's bond to one of its light atoms can be several times too low. The layer's copies are spectators, and whatever the equation names is added to them. Every structure has that same count, which stay whole on the slab but are arranged anew, and its energy is taken against the layer alone, as its own search arranged it, which needn't be the lowest way. What is added can squeeze the spectators into the rest of a small cell, which can cost more than on a wide face at this coverage. Only a metal atom that is added, bare or in a complex, may bond to spectators, and not if one of its ligands is their like. Any other bond to one counts as another species, and so as another step. Whether such a layer would form, or last at a process's temperature, isn't tested here.", "the_layer_alone_in_rev-vdW-DF2": {"copies_by_their_bonds": {"N to 1 Al (×2)": 4}}, "known_errors": ["Against 9 binding energies of H, O and small molecules on Ru, Rh and Ir, derived from measurements, the mean absolute error was 0.33 eV (29% of the mean size) in rev-vdW-DF2, 0.49 (43%) in r²SCAN+rVV10, 0.33 (29%) in optB88-vdW and 0.29 (25%) in RPBE. In rev-vdW-DF2, all of them were too strong. RPBE's error is mostly that of NH₃ and two alkanes, which it binds too weakly or not at all. In rev-vdW-DF2, 7 differences between them of over 0.2 eV (0.61 on average) were 25% off, and 100% had the right sign. So rev-vdW-DF2 missed our pass mark (0.2 eV and 25%, with differences under 50% off and 85% right in sign). Trends between faces are barely tested. No measured case had a halogen, a precursor or a large ligand, or was on Mo or a compound.", "In all 26 whole reactions that were checked against tabulated enthalpies (of metal halides, carbonyls and RuO₄), all four methods put the way from the gaseous precursor to the film too far uphill, by a mean 1.6 to 1.9 eV a molecule (47% to 57% of the mean size). Their spread doesn't show this error, and how it's shared among the steps is unknown.", "That check is of clean faces. Among spectators only two values were checked, water's binding among O on Ru and CO's barrier to burning among O on Rh (with 0.44 of a layer, against the measured 0.5), and the mean absolute error was 0.18 eV (20% of the mean size) in rev-vdW-DF2, 0.33 (37%) in r²SCAN+rVV10, 0.18 (21%) in optB88-vdW and 0.27 (30%) in RPBE. These are too few for a pass.", "A lower arrangement may exist. A fragment that is no step's reactant has seldom had such a start.", "Of 161 random states and tops on covered faces, a search twice as long from another seed found one lower by over 0.1 eV for 29 (18%), by 1.12 eV at most, and only a higher one for 25. It found one for 1 of the 2 that had none.", "In 14 random cases with no spin in the narrower cells, VASP's r²SCAN+rVV10 gave the saddles' heights over their two ends within 0.008 eV of this program's on average (1.0% of their mean size), and 0.04 eV at worst."], "search": "The learned potential PET-MAD relaxed 56 starts, and then 32 changes to the lowest. The starts brought the free molecule down onto the layer or into a hole in it, or took its poses from the clean face, so a lower form may lie behind a barrier. Another learned potential relaxed the lowest again. DFT relaxed 4 of the proposed structures.", "reaction": "Al(CH3)3(g) → Al(CH3)3*", "its_energy_eV": {"covered": {"rev-vdW-DF2": -1.01, "r²SCAN+rVV10": -1.31, "optB88-vdW": -1.08, "RPBE": 1.04, "range": "2.35 eV, 212% of their mean size (0.30 eV without RPBE)", "signs": "differ, but only by RPBE's"}, "clean": {"rev-vdW-DF2": -1.49, "r²SCAN+rVV10": -1.71, "optB88-vdW": -1.47, "RPBE": -0.55}}, "rise_from_the_clean_face_eV": {"rev-vdW-DF2": 0.48, "r²SCAN+rVV10": 0.4, "optB88-vdW": 0.39, "RPBE": 1.59, "range": "1.20 eV, 168% of their mean size (0.09 eV without RPBE)", "signs": "agree"}, "in_rev-vdW-DF2": {"bonded": "Al to 4 Al and 1 Ru; C to 1 Al (×2)", "bonded_on_the_clean_face": "Al to 4 Al and 1 Ru; C to 1 Al (×2)", "bonds_to_the_slab_Å": {"Al1–Al(s)": [2.6, 2.62, 2.98, 3.02], "Al1–Ru(s)": [2.63], "C6–Al(s)": [2.34], "C10–Al(s)": [2.3]}, "own_bonds_Å": {"Al1–C2": 2.0, "Al1–C6": 2.12, "Al1–C10": 2.13}, "bader_charge_e": -0.35, "bader_charges_e": {"Al1": 2.1, "C2": -0.67, "C6": -0.81, "C10": -0.82}, "work_function_eV": {"the_layer_alone": 2.05, "with_it": 2.23}, "wavenumbers_cm-1": "106 127 146 176 182 203 210 239 245 278 294 321 445 459 514 551 592 630 658 677 702 1164 1169 1187 1380 1391 1393 1400 1405 1419 2895 2902 2915 2967 2975 2982 2993 3006 3039", "to_the_nearest_spectators_Å": ["H7–H(l) 2.02", "H13–H(l) 2.06", "Al1–H(l) 3.21"], "structure_Å": "Al1 0.00 0.00 1.52; C2 -1.07 -0.97 2.91; H3 -2.17 -0.94 2.76; H4 -0.87 -0.54 3.90; H5 -0.79 -2.03 2.95; C6 1.96 -0.22 2.29; H7 2.54 -1.15 2.31; H8 2.65 0.64 2.28; H9 1.47 -0.18 3.28; C10 0.01 2.02 2.21; H11 -0.45 1.69 3.16; H12 1.05 2.32 2.42; H13 -0.54 2.94 1.97; Ru(s) -0.16 -0.23 -1.09; Al(s) 2.08 -0.28 -0.05; Al(s) -2.42 -0.28 -0.21; Al(s) -0.20 -2.48 -0.20; Al(s) -0.20 2.04 -0.08; H(l) 4.54 -0.89 2.15; H(l) -0.39 4.57 3.23; H(l) 1.20 -2.92 2.10"}, "notes": ["Some of the clean face's values are from a cell of another width."], "run_times": ["a search for a fragment's layers with the learned potential PET-MAD (246 atoms): 6,100 s on 16 vCPUs (AMD EPYC).", "anneals by molecular dynamics, and relaxations with a learned potential, and not DFT (186 atoms): 142 s on one shared H100.", "relaxations with a learned potential, and not DFT, 2 runs (186 to 199 atoms): 2 to 3 s each on one shared H100.", "rev-vdW-DF2 relaxation of a slab in our DFT code, 8 runs (186 to 199 atoms): 367 to 594 s each on 16 vCPUs (AMD EPYC).", "rev-vdW-DF2 single point on a slab in our DFT code, with a search for lower electronic states, 6 runs (186 to 199 atoms): 67 to 1,000 s each on 16 vCPUs (AMD EPYC, Intel Xeon).", "a search for a fragment's poses with the learned potential PET-MAD (139 atoms): 931 s on 16 vCPUs (AMD EPYC).", "a search for a fragment's poses among spectators with the learned potential PET-MAD (199 atoms): 2,506 s on 16 vCPUs (AMD EPYC).", "r²SCAN+rVV10 single point on a slab in our DFT code, with a search for lower electronic states, 4 runs (186 to 199 atoms): 220 to 613 s each on 16 vCPUs (AMD EPYC, Intel Xeon).", "optB88-vdW single point on a slab in our DFT code, with a search for lower electronic states, 4 runs (186 to 199 atoms): 102 to 398 s each on 16 vCPUs (AMD EPYC, Intel Xeon).", "RPBE single point on a slab in our DFT code, with a search for lower electronic states, 4 runs (186 to 199 atoms): 68 to 143 s each on 16 vCPUs (AMD EPYC, Intel Xeon).", "rev-vdW-DF2 force constants of an adsorbate by finite differences in our DFT code, 3 runs (199 atoms): 1,370 to 2,103 s each on 16 vCPUs (Intel Xeon).", "rev-vdW-DF2 relaxation with a molecule's height held in our DFT code, with the learned potential PET-MAD choosing the steps, 2 runs (199 atoms): 787 to 800 s each on 16 vCPUs (Intel Xeon)."]}